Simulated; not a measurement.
{"formula": "Ca2Pt2InGa3", "space_group": "Cm", "property": "relaxed structure and formation energy", "method": {"name": "r²SCAN", "program": "our DFT code", "known_error": "On alloys and other crystals with few anions or none in our tests, it missed measured formation enthalpies by 0.05 eV per atom and volumes by 1.5% on average. Its competing phases and elements may have used one too. Put on one zero, their energies agreed within 0.13 meV per atom in nine of ten, but about one magnetic run in fifty ended in another state."}, "notes": ["A learned potential took the relaxation's first steps, and DFT finished it. No distortion of lower symmetry was looked for, except any that an order of spins or orbitals brings, so the crystal may be unstable against one.", "The values with spin–orbit coupling rest on a further run, with no atom moved. All the others leave it out. In our tests on six compounds, our DFT code and VASP differed by 0.01 eV per atom on average in the coupling's effect on the formation energy.", "The hull is built from a list of measured and predicted phases of these elements, in the same method. Most of those were relaxed by a learned potential and then loosely by DFT, which in a few left the potential's cell as it was.", "In our tests the cohesive energies of 22 transition metals missed by 0.4 eV per atom on average, and a compound carries its elements' errors in proportion.", "The states at the Fermi level are averaged over about 0.1 eV.", "A label such as Ca1 counts that element's sites, in the structure's order.", "The formation energy is relative to fcc Ca, fcc Pt, tetragonal In and α-Ga.", "Our list of phases has no other structure of this formula, so none was compared."], "structure": {"cell": {"a": 10.321, "b": 4.299, "c": 7.201, "beta": 90.57}, "sites": [["Ca", "2a", 0, 0, 0], ["Ca", "2a", 0.1426, 0, 0.5259], ["Pt", "2a", 0.2785, 0, 0.0103], ["Pt", "2a", 0.8552, 0, 0.5345], ["In", "2a", 0.4355, 0, 0.3187], ["Ga", "2a", 0.4222, 0, 0.7164], ["Ga", "2a", 0.7132, 0, 0.8292], ["Ga", "2a", 0.7244, 0, 0.2157]], "relaxed_in": "r²SCAN", "before_relaxation": {"source": "a calculated one from the Open Quantum Materials Database", "space_group": "Cm", "cell": {"a": 10.378, "b": 4.311, "c": 7.329, "beta": 90.78}, "sites": [["Ca", "2a", 0, 0, 0], ["Ca", "2a", 0.1391, 0, 0.5238], ["Pt", "2a", 0.2787, 0, 0.006], ["Pt", "2a", 0.8511, 0, 0.5302], ["In", "2a", 0.4328, 0, 0.3156], ["Ga", "2a", 0.422, 0, 0.7143], ["Ga", "2a", 0.7125, 0, 0.8238], ["Ga", "2a", 0.7212, 0, 0.2119]]}}, "values": {"formation_energy_eV_per_atom": -0.835, "energy_above_hull_meV_per_atom": 11, "cohesive_energy_eV_per_atom": 4.14, "band_gap_eV": 0.0, "states_at_fermi_level_per_eV_per_atom": 0.4, "unenhanced_sommerfeld_coefficient_mJ_per_K2_per_mol_of_atoms": 0.93, "density_g_per_cm3": 8.26, "volume_Å3_per_atom": 19.97, "magnetic_order": "none", "formation_energy_with_spin_orbit_eV_per_atom": -0.824, "band_gap_with_spin_orbit_eV": 0.0, "states_at_fermi_level_with_spin_orbit_per_eV_per_atom": 0.39, "dimensions_of_bonding": 3, "is_polar": true, "nearest_neighbours_Å": {"Pt–Ga": 2.59, "Pt–In": 2.74, "Ca–Pt": 2.88}, "neighbours": {"Ca1": "3 Pt (1 at 2.88 and 2 at 3.14 Å), 8 Ga at 3.07 to 3.51 Å, 2 In at 3.22 Å and 1 Ca at 3.73 Å [1 more Pt at 3.66 Å]", "Ca2": "3 Pt (1 at 2.97 and 2 at 3.07 Å), 7 Ga at 3.14 to 3.43 Å, 3 In (2 at 3.37 and 1 at 3.39 Å) and 1 Ca at 3.73 Å", "Pt1": "5 Ga (3 at 2.60 and 2 at 2.67 Å), 1 In at 2.74 Å and 3 Ca (1 at 2.88 and 2 at 3.14 Å)", "Pt2": "4 Ga (1 at 2.59, 2 at 2.61 and 1 at 2.65 Å), 2 In at 2.78 Å and 3 Ca (1 at 2.97 and 2 at 3.07 Å)", "In": "3 Pt (1 at 2.74 and 2 at 2.78 Å), 4 Ga (1 at 2.87, 1 at 3.08 and 2 at 3.14 Å) and 5 Ca (2 at 3.22, 2 at 3.37 and 1 at 3.39 Å)", "Ga1": "3 Pt (1 at 2.60 and 2 at 2.61 Å), 1 In at 2.87 Å, 5 Ca (2 at 3.07, 1 at 3.18 and 2 at 3.43 Å) and 3 Ga (1 at 3.10 and 2 at 3.16 Å)", "Ga2": "3 Pt (1 at 2.59 and 2 at 2.60 Å), 4 Ga (1 at 2.78, 1 at 3.10 and 2 at 3.16 Å) and 5 Ca (2 at 3.14, 1 at 3.19 and 2 at 3.32 Å)", "Ga3": "3 Pt (1 at 2.65 and 2 at 2.67 Å), 1 Ga at 2.78 Å, 3 In (1 at 3.08 and 2 at 3.14 Å) and 5 Ca (2 at 3.22, 1 at 3.25 and 2 at 3.51 Å)"}, "lowest_mixture_of_other_formulas": [{"formula": "CaPtGa2", "space_group": "Cmcm", "share_of_atoms": 0.5, "formation_energy_eV_per_atom": -0.853, "structure_is_by_analogy": true}, {"formula": "CaPtInGa", "space_group": "C2/m", "share_of_atoms": 0.5, "formation_energy_eV_per_atom": -0.839, "structure_is_from": "OQMD"}], "energy_above_that_mixture_meV_per_atom": 11}, "notes_on_the_results": {"notes": ["No moments survive from a start with parallel spins."]}, "run_times": {"relaxation_and_ground_state": ["The learned potential PET-MAD, first guess at the structure, which DFT may not use (8 atoms): 14 s on 4 vCPUs (Intel Xeon).", "Our DFT code, r²SCAN single point, 3 runs (8 atoms): from 20 s (225 k-points, light settings) to 31 s (225 k-points, spin-polarised, light settings) on 4 vCPUs (AMD EPYC), summing to 73 s.", "Our DFT code, r²SCAN single point (8 atoms, 576 k-points): 17 s on 16 vCPUs (AMD EPYC).", "Our DFT code, r²SCAN relaxation (8 atoms, 240 k-points, 6 steps): 18 s on 16 vCPUs (AMD EPYC).", "Our DFT code, r²SCAN single point with band energies (8 atoms, 288 k-points, bands at 377 k-points): 25 s on 16 vCPUs (AMD EPYC).", "Our DFT code, r²SCAN single point with density of states (8 atoms, 108 k-points, 864-point k-mesh for the density of states): 15 s on 16 vCPUs (AMD EPYC).", "Our DFT code, r²SCAN+SOC single point with density of states (8 atoms, 108 k-points, 864-point k-mesh for the density of states): 56 s on 16 vCPUs (AMD EPYC).", "Together these used 41 vCPU-minutes."]}}